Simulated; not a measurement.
{"formula": "TiO2", "space_group": "P4_2/mnm", "property": "relaxed structure and ground state", "method": {"name": "revPBE+D3", "program": "dft", "in_general": "The crystal is relaxed with density functional theory in a plane-wave PAW code, using revPBE+D3, with spin. That is revPBE, a GGA functional, with the D3(BJ) correction for dispersion forces. DFT starts from a learned potential's guess (PET-MAD or PET-OMat) where that lies near the starting structure, and from the starting structure too where the guess goes far. A few collinear magnetic orders are tried wherever a moment survives, and the relaxation keeps the starting symmetry unless such an order lowers it. All this is at 0 K, for perfectly ordered crystals, without zero-point energy, spin–orbit coupling or a Hubbard U."}, "values": {"volume_Å3_per_atom": 10.44, "density_g_per_cm3": 4.23, "formation_energy_eV_per_atom": -2.923, "band_gap_eV": 1.88, "least_direct_gap_eV": 1.88, "magnetic_order": "none"}, "structure": {"cell": {"a": 4.604, "c": 2.956}, "sites": [["Ti", "2a", 0, 0, 0], ["O", "4f", 0.3041, 0.3041, 0]], "relaxed_in": "revPBE+D3", "starting_structure": "a measured one from the Crystallography Open Database", "before_relaxation": {"space_group": "P4_2/mnm", "cell": {"a": 4.592, "c": 2.957}, "sites": [["Ti", "2a", 0, 0, 0], ["O", "4f", 0.305, 0.305, 0]]}}, "measured": ["Measured at 300 K: a = 4.592 Å and c = 2.957 Å (Swope et al., American Mineralogist 80, 448, 1995; COD 9001681). The relaxed volume is 0.5% larger. In the measured cell, the relaxed fractional coordinates put every atom within 0.01 Å of its measured place."], "notes_on_the_results": {"notes": ["Relaxed TiO₂: space group P4_2/mnm, 6 atoms in the primitive cell, 10.44 Å³ per atom, 4.23 g/cm³", "Neighbours: Ti has 6 O (4 at 1.95 and 2 at 1.98 Å) [TiO₆ octahedron, angles 82 to 98°]. O has 3 Ti (2 at 1.95 and 1 at 1.98 Å). The shortest Ti–Ti distance is 2.96 Å.", "Formation energy: −2.923 eV per atom, from ω-Ti (space group P6/mmm; revPBE+D3 puts this form 19 meV per atom lower than hcp Ti) and O₂ molecules.", "Magnetism: no moments survive from a start with parallel spins.", "Band gap (revPBE+D3): 1.88 eV, direct, at Γ."]}, "run_times": {"this_calculation": ["revPBE+D3 single point, 2 runs (6 atoms): 2 s (144 k-points, spin-polarised) and 2 s (576 k-points) on 4 vCPUs.", "revPBE+D3 relaxation (6 atoms, 144 k-points, 6 steps): 5 s on 4 vCPUs (Intel Xeon).", "revPBE+D3 single point with band energies, 2 runs (6 atoms, 144 k-points): 1 s (bands at 13 k-points) and 2 s (bands at 106 k-points) on 4 vCPUs (AMD EPYC).", "s-dftd3, D3 dispersion energies at several volumes (6 atoms): 1 s on 4 vCPUs (AMD EPYC).", "Together these used 52 vCPU-seconds."]}}